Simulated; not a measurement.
{"formula": "Li12PuN6", "space_group": "R-3", "property": "magnetic ground state among collinear orders", "method": {"name": "r²SCAN", "program": "dft", "known_error": "On compounds of Ce, Yb and the actinides in our tests, it told rightly whether a magnet has a net moment or is an antiferromagnet in 29 of 41, and gave moments to 30 of 43 that have no magnetic order."}, "notes": ["The moments are spins alone, and a site's is that within a sphere whose radius is about 0.4 of its atom's shortest bond.", "The values with spin–orbit coupling rest on a further run, with no atom moved and the spins started along c. All the others leave it out. A small change in an actinide's spin doesn't show that the coupling matters little.", "A partly filled 5f shell has several states in r²SCAN, and a calculation can end in one that is up to 0.1 eV per atom above the lowest, with another gap and another ranking of the magnetic orders.", "The moments on plutonium are the spins alone, without the orbital moment, which opposes the spin and is usually as large or larger. The real moments on plutonium, and their order, may be quite different, or they may vanish.", "r²SCAN puts the filled 5f levels of plutonium too high and the empty ones too low, so the real gap may be much wider than r²SCAN's.", "With spin–orbit coupling a gap in r²SCAN is usually too narrow, so it needn't be nearer the real one than the gap without."], "caution": "Some of these results are doubtful; see the notes after them.", "structure": {"cell": {"a": 11.112, "c": 5.559}, "sites": [["Li", "18f", 0.0346, 0.1776, 0.3903], ["Li", "18f", 0.0447, 0.5785, 0.6563], ["Pu", "3a", 0, 0, 0], ["N", "18f", 0.0333, 0.1762, 0.7671]], "relaxed_in": "r²SCAN", "starting_structure": "a guess, made by putting other elements into another crystal's structure, and relaxing or resizing it with learned potentials"}, "values": {"magnetic_order": "antiferromagnetic", "kind_of_order_is_decided_in_this_method": true, "net_moment_μB_per_formula_unit": 0.0, "site_moments_μB": {"Pu": [2.38, -2.38], "N": [0.1, -0.1]}, "with_spin_orbit": {"sizes_of_spin_moments_μB": {"Pu": 2.19}}, "without_it_on_the_same_k_points": {"sizes_of_spin_moments_μB": {"Pu": 2.38}}, "list_of_orders": [{"order": "the ground state's order (spins opposed in all of the Pu–Pu pairs at 5.56 Å and all at 6.68 Å)", "energy_meV_per_magnetic_atom": -11.9}, {"order": "spins opposed in all of the Pu–Pu pairs at 5.56 Å and 1/3 at 6.68 Å", "energy_meV_per_magnetic_atom": -7.4}, {"order": "spins opposed in half of the Pu–Pu pairs at 5.56 Å and half at 6.68 Å", "energy_meV_per_magnetic_atom": -4.9}, {"order": "spins opposed in none of the Pu–Pu pairs at 5.56 Å and 2/3 at 6.68 Å", "energy_meV_per_magnetic_atom": -3.3}, {"order": "parallel spins", "energy_meV_per_magnetic_atom": 0}]}, "ground_state": {"method": "r²SCAN", "program": "dft", "energy_above_hull_meV_per_atom": 0}, "notes_on_the_results": {"notes": ["By their coarse meshes of k-points, the list's energies can be several meV off.", "Spins are opposed in all of the Pu–Pu pairs at 5.56 Å and in all at 6.68 Å. The spins form alternating (001) layers, 1.9 Å apart.", "This is the lowest state found from six collinear starts. The list's distances and energies, per Pu, are from rougher runs with fewer k-points, on the structure relaxed from parallel spins. With the full k-points, and relaxed only where that promised a gain, this state lies 12.0 meV per Pu below parallel spins. Relaxing this order promised next to no gain, so its structure is the one to which the parallel start relaxed. The list leaves out the state without moments, which lies at +432.", "A run with spin–orbit coupling can settle in several states, so it was started both afresh and from the saved density of a run without the coupling. The start from the density gives the values with the coupling, since it ended 113 meV per Pu atom below the fresh start, which had a gap of 0.16 eV. These starts can't rule out a still lower state. Each run that read the density was on the DFT code, and its time includes a repeat of the run that saved it."]}}